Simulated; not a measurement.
{"series": "A film of a tetragonal (P4mm) perovskite-type crystal (001), 17 cation planes thick, ending in BO₂, at the polar bulk's lattice, on SrO-ended SrRuO₃(001) and under SrO-ended SrMoO₃(001)", "what_changes": "the film", "about": "These values are gathered from the members' own records, and the series may have further members that aren't given here. A pair of members is compared in the methods that have both. The methods disagree on it if two put it in opposite orders, each by more than any stated margin, and it's otherwise too close to tell if one is within that margin. Signs are counted likewise. A percentage is null where the mean size is within the margin. Agreement between methods doesn't show that they're right.", "quantities": [{"quantity": "the electron barrier at the top electrode, with the polarisation pointing away from it, with HSE06's band edges, in eV", "methods_and_checks": ["Each is a shorted, periodic stack at 0 K, relaxed in r²SCAN+rVV10 in VASP from one domain, with interfaces that the learned potential PET-MAD proposed. The other methods are single points on that structure. The electrodes are strained onto the film, by amounts and in cells that can differ between members. An alloy is one ordered arrangement. A stack with an electrode of pure Fe, Co or Ni has collinear spin, and any other has no spin, even if it's magnetic. A barrier is the distance from the Fermi level to the film's band edge, extrapolated to its outermost cations along the straight line of the electrostatic potential at its middle's atoms, whose slope is the field. In a polar (001) fluorite that line is fitted with a tail from each face, which falls to 31% a plane, so its field is the one that the middle would have without the faces' distortions. The values with HSE06's edges are r²SCAN+rVV10's, moved by HSE06's shift of the edge in the film's bulk, so for one bulk their changes are r²SCAN+rVV10's own. These ideal interfaces miss our marks against measured ones, which are rough, oxidised and full of defects. Our 52 barriers with HSE06's edges are a mean of 0.6 eV (28%) off, counting three that we couldn't calculate as wholly wrong, and their changes between electrodes 0.47 eV (94%), with 71% of signs right. In GaN the Fermi level always came out too near the valence band, by up to 1.2 eV. In our own tests, HSE06 in the whole stack differed from its edges alone by a mean of 0.15 eV, and by up to 0.7 (25%). An electrode twice as thick moved two stacks' barriers by up to 0.07 eV (3%), and Quantum ESPRESSO matched VASP's PBEsol barriers to a mean of 0.01 eV (under 1%). Faces of nearly the same energy can have very different barriers, and the search can miss a lower one. Between HfO₂, Hf₀.₅Zr₀.₅O₂ and ZrO₂ on one electrode, beyond the usual shift between those films, 30% of the barriers differed by over 0.25 eV (14% of their mean), and the worst by 2.5 eV, which can reverse the change on switching. So such a difference may come from the face that was found, and not from the film or electrode."], "members": [{"member": "BaTiO₃", "note": "Its cell has 16 Å², with an electrode strained by up to 1%. Polarised upwards: Its polarisation reversed. It has doubts on the k-mesh, spin and carriers that may spill into the film in r²SCAN+rVV10.", "HSE06's edges on r²SCAN+rVV10's line-up": 0.75}, {"member": "PbTiO₃", "note": "Its cell has 15 Å², with an electrode strained by up to 3%. Polarised upwards: Its polarisation reversed. The film is reconstructed at the face that the polarisation points away from, which can move a barrier by several tenths of an eV. It has doubts on the k-mesh and spin. ", "HSE06's edges on r²SCAN+rVV10's line-up": 1.33}]}, {"quantity": "the electron barrier at the top electrode, with the polarisation pointing away from it, in eV", "methods_and_checks": ["Each is a shorted, periodic stack at 0 K, relaxed in r²SCAN+rVV10 in VASP from one domain, with interfaces that the learned potential PET-MAD proposed. The other methods are single points on that structure. The electrodes are strained onto the film, by amounts and in cells that can differ between members. An alloy is one ordered arrangement. A stack with an electrode of pure Fe, Co or Ni has collinear spin, and any other has no spin, even if it's magnetic. A barrier is the distance from the Fermi level to the film's band edge, extrapolated to its outermost cations along the straight line of the electrostatic potential at its middle's atoms, whose slope is the field. In a polar (001) fluorite that line is fitted with a tail from each face, which falls to 31% a plane, so its field is the one that the middle would have without the faces' distortions. These ideal interfaces miss our marks against measured ones, which are rough, oxidised and full of defects. Our 52 barriers with HSE06's edges are a mean of 0.6 eV (28%) off, counting three that we couldn't calculate as wholly wrong, and their changes between electrodes 0.47 eV (94%), with 71% of signs right. In GaN the Fermi level always came out too near the valence band, by up to 1.2 eV. In our own tests, HSE06 in the whole stack differed from its edges alone by a mean of 0.15 eV, and by up to 0.7 (25%). An electrode twice as thick moved two stacks' barriers by up to 0.07 eV (3%), and Quantum ESPRESSO matched VASP's PBEsol barriers to a mean of 0.01 eV (under 1%). Faces of nearly the same energy can have very different barriers, and the search can miss a lower one. Between HfO₂, Hf₀.₅Zr₀.₅O₂ and ZrO₂ on one electrode, beyond the usual shift between those films, 30% of the barriers differed by over 0.25 eV (14% of their mean), and the worst by 2.5 eV, which can reverse the change on switching. So such a difference may come from the face that was found, and not from the film or electrode."], "members": [{"member": "BaTiO₃", "note": "Its cell has 16 Å², with an electrode strained by up to 1%. Polarised upwards: Its polarisation reversed. It has doubts on the k-mesh, spin and carriers that may spill into the film in r²SCAN+rVV10.", "r²SCAN+rVV10": 0.36, "PBEsol": 0.25, "LDA": 0.23, "RPBE": 0.3, "TASK": 0.5}, {"member": "PbTiO₃", "note": "Its cell has 15 Å², with an electrode strained by up to 3%. Polarised upwards: Its polarisation reversed. The film is reconstructed at the face that the polarisation points away from, which can move a barrier by several tenths of an eV. It has doubts on the k-mesh and spin. ", "r²SCAN+rVV10": 0.81, "PBEsol": 0.63, "LDA": 0.59, "RPBE": 0.68, "TASK": 1.01}], "agreement": {"margin": 0.05, "all methods": {"on_each_member's_sign": {"agree": 2, "disagree": 0}, "on_each_pair's_order": {"agree": 1, "disagree": 0}}, "PBEsol against r²SCAN+rVV10": {"on_each_member's_sign": {"agree": 2, "disagree": 0}, "on_each_pair's_order": {"agree": 1, "disagree": 0}, "mean_difference": -0.145, "mean_absolute_difference_as_percent_of_the_mean_size": 24.8, "mean_absolute_difference_in_changes_between_members_as_percent_of_their_mean_size": 15.6}, "LDA against r²SCAN+rVV10": {"on_each_member's_sign": {"agree": 2, "disagree": 0}, "on_each_pair's_order": {"agree": 1, "disagree": 0}, "mean_difference": -0.175, "mean_absolute_difference_as_percent_of_the_mean_size": 29.9, "mean_absolute_difference_in_changes_between_members_as_percent_of_their_mean_size": 20.0}, "RPBE against r²SCAN+rVV10": {"on_each_member's_sign": {"agree": 2, "disagree": 0}, "on_each_pair's_order": {"agree": 1, "disagree": 0}, "mean_difference": -0.095, "mean_absolute_difference_as_percent_of_the_mean_size": 16.2, "mean_absolute_difference_in_changes_between_members_as_percent_of_their_mean_size": 15.6}, "TASK against r²SCAN+rVV10": {"on_each_member's_sign": {"agree": 2, "disagree": 0}, "on_each_pair's_order": {"agree": 1, "disagree": 0}, "mean_difference": 0.17, "mean_absolute_difference_as_percent_of_the_mean_size": 29.1, "mean_absolute_difference_in_changes_between_members_as_percent_of_their_mean_size": 13.3}}}, {"quantity": "the upward polarisation in the film's middle, as a share of the bulk's at the same strain, after relaxing from the upward state", "methods_and_checks": ["Each is a shorted, periodic stack at 0 K, relaxed in r²SCAN+rVV10 in VASP from one domain, with interfaces that the learned potential PET-MAD proposed. The other methods are single points on that structure. The electrodes are strained onto the film, by amounts and in cells that can differ between members. An alloy is one ordered arrangement. A stack with an electrode of pure Fe, Co or Ni has collinear spin, and any other has no spin, even if it's magnetic. The barriers' changes on switching also miss our mark. Eight are a mean of 0.7 eV (130%) from measured ones, which is worse than guessing no change. SrRuO₃'s screening length on BaTiO₃ is 2.1 and 3.4 times two measured ones. An electrode twice as thick moved two stacks' changes by 0.05 eV (14 and 10%). Faces of nearly the same energy can have very different barriers, and the search can miss a lower one. Between HfO₂, Hf₀.₅Zr₀.₅O₂ and ZrO₂ on one electrode, beyond the usual shift between those films, 30% of the barriers differed by over 0.25 eV (14% of their mean), and the worst by 2.5 eV, which can reverse the change on switching. So such a difference may come from the face that was found, and not from the film or electrode."], "members": [{"member": "BaTiO₃", "note": "Its cell has 16 Å², with an electrode strained by up to 1%. Polarised upwards: Its polarisation reversed. It has doubts on the k-mesh, spin and carriers that may spill into the film in r²SCAN+rVV10.", "r²SCAN+rVV10": -0.93}, {"member": "PbTiO₃", "note": "Its cell has 15 Å², with an electrode strained by up to 3%. Polarised upwards: Its polarisation reversed. The film is reconstructed at the face that the polarisation points away from, which can move a barrier by several tenths of an eV. It has doubts on the k-mesh and spin. ", "r²SCAN+rVV10": -0.75}]}, {"quantity": "the downward polarisation in the film's middle, as a share of the bulk's at the same strain, after relaxing from the downward state", "methods_and_checks": ["Each is a shorted, periodic stack at 0 K, relaxed in r²SCAN+rVV10 in VASP from one domain, with interfaces that the learned potential PET-MAD proposed. The other methods are single points on that structure. The electrodes are strained onto the film, by amounts and in cells that can differ between members. An alloy is one ordered arrangement. A stack with an electrode of pure Fe, Co or Ni has collinear spin, and any other has no spin, even if it's magnetic. The barriers' changes on switching also miss our mark. Eight are a mean of 0.7 eV (130%) from measured ones, which is worse than guessing no change. SrRuO₃'s screening length on BaTiO₃ is 2.1 and 3.4 times two measured ones. An electrode twice as thick moved two stacks' changes by 0.05 eV (14 and 10%). Faces of nearly the same energy can have very different barriers, and the search can miss a lower one. Between HfO₂, Hf₀.₅Zr₀.₅O₂ and ZrO₂ on one electrode, beyond the usual shift between those films, 30% of the barriers differed by over 0.25 eV (14% of their mean), and the worst by 2.5 eV, which can reverse the change on switching. So such a difference may come from the face that was found, and not from the film or electrode."], "members": [{"member": "BaTiO₃", "note": "Its cell has 16 Å², with an electrode strained by up to 1%. Polarised upwards: Its polarisation reversed. It has doubts on the k-mesh, spin and carriers that may spill into the film in r²SCAN+rVV10.", "r²SCAN+rVV10": 0.92}, {"member": "PbTiO₃", "note": "Its cell has 15 Å², with an electrode strained by up to 3%. Polarised upwards: Its polarisation reversed. The film is reconstructed at the face that the polarisation points away from, which can move a barrier by several tenths of an eV. It has doubts on the k-mesh and spin. ", "r²SCAN+rVV10": 0.78}]}]}